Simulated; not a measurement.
{"formula": "Rb2WSe4", "space_group": "Pnma", "property": "electric field gradients and quadrupole couplings", "method": {"name": "r²SCAN+rVV10", "program": "dft", "known_error": "In our tests on 74 crystals, 83 quadrupole couplings of various elements lay typically 10% from the measured ones, and within 25% four times in five, though small ones can be far off."}, "notes": ["The gradients are for atoms at rest. Vzz is the tensor's principal value of largest size. A coupling is the size of eQVzz/h, for the isotope's tabulated quadrupole moment Q (Stone, IAEA, INDC(NDS)-0833, 2021). A site's number counts its element's sites in the structure's order.", "Spin–orbit coupling is left out, which can move the gradients at and beside W. In our tests it moved some heavy elements' by next to nothing, and Bi's in Bi₂Se₃ by over half.", "We haven't compared a gradient at W with measurement, so the known error doesn't cover it.", "The remaining notes are on the crystal's structure and ground state.", "The gap in r²SCAN+rVV10 is typically 20 to 30% too narrow, by our tests."], "caution": "Some of these results are doubtful; see the notes after them.", "values": {"sites": {"Rb1": {"Vzz_1e21_V_per_m2": -2.36, "asymmetry": 0.02, "Vzz_axis": "towards a neighbouring Se", "isotope": "87Rb", "quadrupole_coupling_size_MHz": 7.63, "highest_NQR_line_MHz": 3.82}, "Rb2": {"Vzz_1e21_V_per_m2": -0.63, "asymmetry": 0.67, "Vzz_axis": "along b (towards a neighbouring Se)", "isotope": "87Rb", "quadrupole_coupling_size_MHz": 2.04, "highest_NQR_line_MHz": 1.09}, "W": {"Vzz_1e21_V_per_m2": 3.21, "asymmetry": 0.4}, "Se1": {"Vzz_1e21_V_per_m2": 2.94, "asymmetry": 0.26}, "Se2": {"Vzz_1e21_V_per_m2": 3.2, "asymmetry": 0.03}, "Se3": {"Vzz_1e21_V_per_m2": 1.1, "asymmetry": 0.92}}}, "structure": {"cell": {"a": 9.983, "b": 7.243, "c": 12.764}, "sites": [["Rb", "4c", 0.0455, 0.25, 0.1593], ["Rb", "4c", 0.3393, 0.25, 0.8883], ["W", "4c", 0.2493, 0.25, 0.5722], ["Se", "4c", 0.2139, 0.25, 0.3929], ["Se", "4c", 0.4775, 0.25, 0.612], ["Se", "8d", 0.1481, 0.5071, 0.644]], "relaxed_in": "r²SCAN+rVV10", "starting_structure": "a calculated one from the Materials Project"}, "ground_state": {"method": "r²SCAN+rVV10", "program": "dft", "energy_above_hull_meV_per_atom": 0, "magnetic_order": "none"}, "notes_on_the_results": {"notes": ["Where the asymmetry is near 1, Vzz's sign and axis say little."]}, "run_times": {"this_property": ["r²SCAN+rVV10 single point with electric field gradients (28 atoms, 54 k-points): 29 s on 16 vCPUs (AMD EPYC)."]}}